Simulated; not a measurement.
{"formula": "BaV2O5", "space_group": "Pmmn", "property": "band gap and magnetic moments under pressure", "method": {"name": "r²SCAN+U (U = 1 eV on V), from cells of slightly less and more volume with the shape and atoms relaxed, at 0 K", "program": "dft", "known_error": "In our tests of r²SCAN on nine mostly stiff crystals without moments, the gap's dE/d ln V was on average 1.0 eV from the measured one and its dE/dP 7 meV per GPa, though a soft crystal's error per GPa can be many times that, and those tests say nothing of a magnet's slopes."}, "notes": ["The remaining notes are on the crystal's structure and ground state.", "r²SCAN+U can choose the wrong magnetic order, or give one to a crystal that really has none.", "A U can give moments to a compound with one d electron that really has none, as it does the metal SrVO₃, and VO₂, whose ions really pair."], "caution": "Some of these results are doubtful; see the notes after them.", "structure": {"origin_choice": 2, "cell": {"a": 3.852, "b": 10.876, "c": 5.546}, "sites": [["Ba", "2a", 0.25, 0.25, 0.112], ["V", "4e", 0.25, 0.5947, 0.4026], ["O", "2b", 0.25, 0.75, 0.5597], ["O", "4e", 0.25, 0.0739, 0.506], ["O", "4e", 0.25, 0.6086, 0.1066]], "relaxed_in": "r²SCAN+U (U = 1 eV on V)", "starting_structure": "a guess, made by putting other elements into another crystal's structure, and relaxing or resizing it with learned potentials"}, "values": {"gap_slope_with_pressure_meV_per_GPa": -17.3, "gap_slope_with_log_volume_eV": 0.98, "least_direct_gap_slope_with_log_volume_eV": 0.08, "log_moment_slope_with_log_volume": 0.17, "hydrostatic_bulk_modulus_GPa": 56.5}, "ground_state": {"method": "r²SCAN+U", "program": "dft", "energy_above_hull_meV_per_atom": 37, "band_gap_eV": 1.72, "magnetic_order": "antiferromagnetic"}, "notes_on_the_results": {"notes": ["With 2% less and more volume (steps of 0.02 in ln V), and the shape and atoms relaxed, in the same magnetic order, the pressure changes by +1.13 and −1.13 GPa, which is a bulk modulus of 56.5 GPa. Each 1% of volume changes a by −0.04%, b by 0.23% and c by 0.81%.", "The r²SCAN+U gap changes by −20 meV when squeezed and by +19 meV when stretched, so dE/d ln V is 0.98 eV and dE/dP is −17.3 meV per GPa.", "The least direct gap changes by −1 meV when squeezed and by +2 meV when stretched, so its dE/d ln V is 0.08 eV and its dE/dP is −1.4 meV per GPa.", "The integral of the spin density's size, which is 0.30 μB per atom, changes by −0.32% when squeezed and by +0.34% when stretched, so d ln m/d ln V is 0.17.", "A slope of under 1 eV in the volume is within the method's error, so even its sign is unsure."]}, "run_times": {"this_property": ["r²SCAN+U relaxation in a fixed cell, 8 runs (16 atoms, 180 k-points, spin-polarised): from 17 s (1 step) to 50 s (6 steps) on 16 vCPUs, summing to 4.6 min.", "r²SCAN+U single point with band energies, 3 runs (16 atoms, 180 k-points, bands at 48 k-points, spin-polarised): 18 to 25 s each on 16 vCPUs (AMD EPYC), summing to 64 s.", "Together these used 91 vCPU-minutes."]}}